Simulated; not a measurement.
{"formula": "CdSn2S2Br2", "space_group": "C2/m", "property": "refractive index and optical absorption", "method": {"name": "r²SCAN+rVV10 by independent particles, moved to HSE06's gap, without excitons, local fields, phonons or spin–orbit coupling", "program": "dft", "known_error": "In our tests on 54 crystals with direct gaps over 1.2 eV, it missed the refractive index measured below the gap by 3% on average, while Abbe numbers were about a quarter too high, and absorption near the edge was often only half the measured."}, "notes": ["Local fields would lower the index and the absorption most for light polarised perpendicular to its layers. In our tests on four layered semiconductors, that index less the one within the layers was 0.2 to 0.6 too high, so a large birefringence may be half the real one, and a small one many times too small or of the wrong sign.", "The onsets share the error of HSE06's gap. In our tests on 150 semiconductors to which it gave 1 to 4 eV, HSE06 missed the measured gap by 0.3 eV on average, and was up to about 1 eV too narrow in ionic ones.", "Coordinates of k are in the reciprocal axes of the conventional cell.", "The remaining notes are on the crystal's structure and ground state.", "The gap in r²SCAN+rVV10 is typically 20 to 30% too narrow, by our tests."], "values": {"refractive_index_at_long_wavelengths": 2.51, "electronic_permittivity": 6.29, "refractive_index_at_589_nm": 2.72, "refractive_index_at_589_nm_by_polarisation": {"at 13° from c": 2.59, "along b": 2.78, "at 18° from a": 2.78}, "birefringence_at_long_wavelengths": 0.133, "birefringence_at_589_nm": 0.186, "abbe_number": null, "onset_of_direct_absorption_at_1_per_μm_eV": 2.7, "onset_above_band_gap_eV": 0.32, "onset_of_direct_absorption_at_10_per_μm_eV": 3.34, "direct_absorption_at_589_nm_per_μm": 0, "efficiency_of_an_ideal_solar_cell_0.5_μm_thick_by_direct_absorption_percent": 8.2}, "structure": {"cell": {"a": 14.024, "b": 4.037, "c": 8.138, "beta": 121.26}, "sites": [["Cd", "2a", 0, 0, 0], ["Sn", "4i", 0.1511, 0, 0.5586], ["S", "4i", 0.2042, 0, 0.291], ["Br", "4i", 0.4533, 0, 0.1917]], "relaxed_in": "r²SCAN+rVV10", "starting_structure": "a calculated one from the Alexandria database"}, "ground_state": {"method": "r²SCAN+rVV10", "program": "dft", "energy_above_hull_meV_per_atom": 26, "magnetic_order": "none"}, "notes_on_the_results": {"notes": ["Every transition is moved up by 0.40 eV, which makes the least direct gap 2.53 eV, as in HSE06. The band gap in HSE06 is 2.38 eV, and without phonons nothing is absorbed between the two.", "The transition across r²SCAN+rVV10's least direct gap, at a point near k = (0, 0.28, 0), is weak: its Kane energy 2|p|²/m is 0.12 eV, as a mean over polarisations. The first transition at that point whose mean Kane energy is 1 eV or more lies 0.82 eV higher.", "Some polarisation reaches 1 per μm at 2.64 eV, and at 2.96 eV all of them do, a spread of 0.32 eV. The first polarisation lies at 15° from a and the last perpendicular to the ab plane, 73° apart.", "Up to 10 eV, the mean ε₂, smoothed by 0.1 eV, has a peak of 13 at 5.3 eV.", "The mean index rises by 0.2214 from 656 to 486 nm, for an Abbe number of 7.8, which doesn't count, since the crystal absorbs at or near those wavelengths.", "Sunlight (AM1.5G) offers 7.8 mA/cm² above the band gap of 2.38 eV, of which a film 500 nm thick on a mirror, with no reflection at its front, absorbs 4.3 by direct transitions. With only the radiative loss of a perfect absorber with that gap, a film's efficiency would be 8.2%."]}, "run_times": {"this_property": ["HSE06 single point with band energies (7 atoms, 54 k-points, bands at 10 k-points): 15 s on 16 vCPUs (Intel Xeon).", "r²SCAN+rVV10 single point with independent-particle optics (7 atoms, 96 k-points, 48-point k-mesh for the optics, 73 bands, k·p interpolation between the k-points): 34 s on 4 vCPUs (Intel Xeon).", "r²SCAN+rVV10 single point with independent-particle optics (7 atoms, 96 k-points, 1 k-point for the optics, 14 empty bands): 19 s on 4 vCPUs (Intel Xeon).", "Together these used 7.5 vCPU-minutes."]}}